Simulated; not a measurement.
{"formula": "ZnTaO3", "space_group": "P-1", "property": "vacancy", "of": {"defect": "O vacancy", "charge": 0}, "method": {"name": "r²SCAN supercell, relaxed in a fixed cell", "program": "dft", "known_error": "In 25 pure metals the vacancy's energy was 0.3 eV from the measured one on average and up to 1.1 eV off, and O's in twelve oxides 0.8 eV and up to 1.9; no alloy or metallic compound was checked, and of magnetic compounds only two oxides, whose O vacancies were 0.3 and 0.9 eV too high."}, "notes": ["Only the neutral defect was calculated, though in a crystal with a gap a charged one may cost less.", "An element's sites are numbered in the order in which the structure lists them.", "The values leave out spin–orbit coupling.", "The remaining notes are on the crystal's structure and ground state.", "The gap of an oxide of Zn, Cd, In or tetravalent Sn in r²SCAN is often half the real one."], "structure": {"cell": {"a": 3.841, "b": 3.895, "c": 9.362, "alpha": 89.49, "beta": 78.11, "gamma": 87.16}, "sites": [["Zn", "2i", 0.223, 0.2854, 0.0046], ["Ta", "2i", 0.3246, 0.9655, 0.3519], ["O", "2i", 0.2027, 0.0055, 0.5926], ["O", "2i", 0.3285, 0.4876, 0.3537], ["O", "2i", 0.4244, 0.9919, 0.1449]], "relaxed_in": "r²SCAN", "starting_structure": "a calculated one from the Alexandria database"}, "values": {"formation_energy_with_its_atom_put_in_its_element_eV": null, "element_as": null, "change_of_net_moment_muB": null}, "ground_state": {"method": "r²SCAN", "program": "dft", "energy_above_hull_meV_per_atom": 122, "magnetic_order": "none"}, "notes_on_the_results": {"notes": ["Its energy isn't settled. Of the 42 atoms over 5.0 Å away, it moves 2 by more than the 0.5 Å that is allowed. The largest such move is Zn's 1.02 Å, so the supercell may be too small for it, or the crystal unstable. The crystal itself has a lower form, into which the defect lets it relax. With the atom put back, the supercell of 80 atoms relaxes to 9 meV per atom under the crystal, or 0.73 eV in all. There Zn has moved furthest, by 1.06 Å, and to within 0.1 Å the space group is P-1. In a supercell of 80 atoms that repeats every 10.8 Å, the calculation gave 4.50 eV for the vacancy on O3, against O₂ molecules. The vacancy is set against the supercell relaxed without it, which lies 0.73 eV under the undistorted crystal. A lone vacancy's energy in this crystal may be very different, so nothing here counts as a value. A learned potential (PET-OMat) finds the crystal itself ready to distort, as DFT does, so DFT started from the undistorted crystal. Other minima weren't looked for, and one may be lower."]}, "run_times": {"this_property": ["The learned potential PET-OMat, relaxations of a supercell with a vacancy (79 atoms, 3 defect positions): 3.3 min on 16 vCPUs (AMD EPYC).", "r²SCAN relaxation in a fixed cell, 2 runs (79 atoms, 8 k-points): 6 s (10 steps) and 10 s (22 steps) on one H100 GPU.", "r²SCAN relaxation in a fixed cell, 2 runs (8 k-points): 55 s (80 atoms, 7 steps) and 61 s (79 atoms, 17 steps) on 16 vCPUs (AMD EPYC).", "r²SCAN single point, 10 runs: from 5 s (10 atoms, 64 k-points) to 7.3 min (80 atoms, 3×3×3 k-mesh) on 4 vCPUs (Intel Xeon), summing to 28 min.", "Together these used 3.2 vCPU-hours and 16 s of an H100.", "Its runs, timed or not, include those on the perfect crystal, but not any shared ones behind its element's energy."]}}